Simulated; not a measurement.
{"formula": "Co2PdPt9", "space_group": "P4/mmm", "property": "orbital make-up of the electronic states", "method": {"name": "r²SCAN, with Löwdin's projections of the states", "program": "our DFT code", "known_error": "In our tests on 61 crystals, our DFT code and VASP agreed within 0.05 eV on a centre and 1 point on a share nine times in ten, but another choice of orbitals often changes a share by 10 to 60% of itself, and typically moves a centre by 0.1 eV, or by 0.3 for an early metal's d and 0.7 for a metal's p."}, "notes": ["Our DFT code projects the states on free atoms' orbitals, made orthogonal by Löwdin's method, and our own script averages over energy, so counts and shares are approximate.", "A shell's centre is the mean energy of the middle 80% of its filled states, over all its element's atoms, and its marks are the means around their 10% and 90% points. Its count includes its share of the bonds, so a formally empty shell has one too.", "Energies are from the Fermi level, and states are counted down to −12 eV. A shell may have gaps between its marks, so its centre is a mean and needn't be a level. Weight in a distant band can pull a mark far out, and the centre too.", "Densities of states are of both spins, and are converged to about 5%, except beside narrow peaks and in dips. Those at the Fermi level are averaged over about 0.1 eV, so beside a steep edge they take in its tail.", "The rest of the states lies in shells that aren't named, such as most elements' outer s, or in no orbital, as between the atoms. Most metals' empty p shells aren't projected on, so their neighbours' counts and shares take in part of that weight.", "These states are calculated without spin–orbit coupling, which would split Pt 5d.", "The remaining notes are on the crystal's structure and ground state.", "r²SCAN can give a metal moments that are too large, or that the real one lacks, and can choose the wrong order."], "structure": {"cell": {"a": 3.888, "c": 11.68}, "sites": [["Co", "2g", 0, 0, 0.3334], ["Pd", "1a", 0, 0, 0], ["Pt", "1c", 0.5, 0.5, 0], ["Pt", "2e", 0, 0.5, 0.5], ["Pt", "2h", 0.5, 0.5, 0.3364], ["Pt", "4i", 0, 0.5, 0.1728]], "relaxed_in": "r²SCAN", "starting_structure": "a calculated one from the Alexandria database"}, "values": {"filled_shells": {"Co 3d": {"electrons_per_atom": 7.5, "centre_eV": -2.79, "lower_mark_eV": -5.2, "upper_mark_eV": -0.7}, "Pd 4d": {"electrons_per_atom": 9.2, "centre_eV": -2.8, "lower_mark_eV": -5.5, "upper_mark_eV": -0.6}, "Pt 5d": {"electrons_per_atom": 9.0, "centre_eV": -3.52, "lower_mark_eV": -6.1, "upper_mark_eV": -0.9}}, "states_at_the_fermi_level_per_eV_per_atom": 0.85, "mean_states_per_eV_per_atom_in_ranges_from_the_fermi_level": {"−1.5 to 0 eV": 1.25, "−0.3 to 0 eV": 0.99, "0 to 0.3 eV": 0.83, "0 to 1.5 eV": 0.68}, "shares_at_the_fermi_level_percent": {"Pt 5d": 76, "Co 3d": 10, "Pd 4d": 7, "the rest": 7}, "states_at_the_fermi_level_per_eV_per_atom_of_its_element": {"Co 3d": 0.53, "Pd 4d": 0.68, "Pt 5d": 0.86}}, "ground_state": {"method": "r²SCAN", "program": "our DFT code", "energy_above_hull_meV_per_atom": 0, "magnetic_order": "ferromagnetic"}, "notes_on_the_results": {"notes": ["Within 1.5 eV of the Fermi level the density of states, per eV and atom and averaged over about 0.1 eV, is highest (1.56) at the lower end of that range. Within 1.5 eV of the Fermi level it is lowest (0.32) at the upper end of that range."]}, "run_times": {"this_property": ["Our DFT code, r²SCAN single point with density of states (12 atoms, 243 k-points, 1,734-point k-mesh for the density of states, spin-polarised): 50 s on 16 vCPUs (AMD EPYC)."]}}